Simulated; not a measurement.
{"formula": "DyIrIn", "space_group": "P-62m", "property": "surface energy and work function", "of": {"face": "(0 0 0 1)", "terminations": ["Dy3Ir, with Ir2In3 at 1.97 Å beneath it as cut", "Ir2In3, with Dy3Ir at 1.97 Å beneath it as cut"]}, "method": {"name": "r²SCAN on a slab", "program": "our DFT code", "known_error": "In our r²SCAN tests, work functions were 0.2 eV too low on average and up to 0.7 (37 faces of 16 crystals), and five elements' mean surface energies within 21% of measurement; compounds' are untested."}, "notes": ["The surface stress is rough: in our test on one face of a metal, it went from 0.8 to 1.9 N/m with the mesh and the thickness.", "The cut breaks 18.7 Dy–In (3.20 to 3.30 Å), 12.5 Dy–Ir (3.00 Å) and 6.2 Ir–In (2.74 Å) bonds per nm², for the two new faces together.", "The slab's two sides differ, so its energy and stress are their means, and any pair of numbers is in the order of the terminations.", "The slab is bare and stoichiometric. A learned potential (PET-OMat) chose its cut and starting positions, from which r²SCAN relaxed it, with its middle held. A reconstruction may have been missed, and no other thickness was tried.", "The values leave out spin–orbit coupling.", "The remaining notes are on the crystal's structure and ground state.", "Dy is calculated as trivalent, with its 4f electrons held in the core, so their moment and levels are left out. Its PAW file is pslibrary's, regenerated with an added f projector that was set by agreement with VASP.", "The ground state's values with spin–orbit coupling are our DFT code's without it, plus the changes that VASP finds in r²SCAN, since our DFT code can't add it with our PAW files that hold 4f electrons in the core."], "structure": {"cell": {"a": 7.446, "c": 3.95}, "sites": [["Dy", "3f", 0.4064, 0, 0], ["Ir", "1a", 0, 0, 0], ["Ir", "2d", "1/3", "2/3", 0.5], ["In", "3g", 0.7441, 0, 0.5]], "relaxed_in": "r²SCAN", "starting_structure": "a calculated one from the Materials Project", "slab": {"atoms": 27, "thickness_A": 11.8, "surface_cell": {"a": 7.45, "b": 7.45, "gamma": 120.0}}}, "values": {"mean_surface_energy_J_per_m2": 1.41, "work_function_eV": [3.28, 4.21], "mean_tensile_surface_stress_averaged_over_directions_N_per_m": 0.7, "outer_atoms_move_out_from_slab_middle_A": [{"Dy": -0.13, "Ir": -0.07}, {"Ir": -0.31, "In": 0.03}]}, "ground_state": {"method": "r²SCAN", "program": "our DFT code", "energy_above_hull_meV_per_atom": 0, "magnetic_order_without_4f_moments": "none"}, "run_times": {"this_property": ["The learned potential PET-OMat, first guess at the structure, which DFT may not use (9 atoms): 12 s on 4 vCPUs (AMD EPYC).", "The learned potential PET-OMat, screening and relaxations of candidate slabs, 3 runs (at most 112 atoms): from 21 s (1 face) to 3.2 min (10 faces) on 16 vCPUs (AMD EPYC), summing to 4.1 min.", "Our DFT code, r²SCAN relaxation in a fixed cell, 3 runs (cell with vacuum): from 25 s (27 atoms, 25 k-points, 4 steps) to 98 s (36 atoms, 25 k-points, 6 steps) on 16 vCPUs, summing to 2.6 min.", "Our DFT code, r²SCAN single point, 3 runs (cell with vacuum): from 28 s (27 atoms, 64 k-points) to 83 s (36 atoms, 49 k-points) on 16 vCPUs (AMD EPYC), summing to 2.5 min.", "Our DFT code, r²SCAN single point, 3 runs (9 atoms): from 35 s (1,088 k-points) to 2.0 min (1,176 k-points) on 4 vCPUs (AMD EPYC), summing to 4.5 min.", "Together these used 2.8 vCPU-hours.", "These runs were for 3 cuts of its faces together."]}}